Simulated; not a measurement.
{"formula": "CaHf7O15", "space_group": "P1", "property": "electric field gradients and quadrupole couplings", "method": {"name": "r²SCAN", "program": "dft", "known_error": "In our tests on 74 crystals, 83 quadrupole couplings of various elements lay typically 10% from the measured ones, and within 25% four times in five, though small ones can be far off."}, "notes": ["The gradients are for atoms at rest. Vzz is the tensor's principal value of largest size. A coupling is the size of eQVzz/h, for the isotope's tabulated quadrupole moment Q (Stone, IAEA, INDC(NDS)-0833, 2021). A site's number counts its element's sites in the structure's order.", "Spin–orbit coupling is left out, which can move the gradients at and beside Hf. In our tests it moved some heavy elements' by next to nothing, and Bi's in Bi₂Se₃ by over half.", "The remaining notes are on the crystal's structure and ground state.", "The gap in r²SCAN is typically 20 to 30% too narrow, by our tests."], "caution": "Some of these results are doubtful; see the notes after them.", "structure": {"cell": {"a": 7.2, "b": 7.319, "c": 10.192, "alpha": 90.66, "beta": 90.56, "gamma": 90.11}, "sites": [["Ca", "1a", -0.0003, 0, 0.0006], ["Ca", "1a", 0.0101, 0.5025, 0.5091], ["Hf", "1a", 0.0153, 0.4987, 0.0156], ["Hf", "1a", 0.2503, 0.7672, 0.2568], ["Hf", "1a", 0.2529, 0.2671, 0.2646], ["Hf", "1a", 0.2577, 0.2552, 0.7644], ["Hf", "1a", 0.2635, 0.7178, 0.7602], ["Hf", "1a", 0.4896, 0.5013, 0.0157], ["Hf", "1a", 0.5028, 0.5268, 0.4901], ["Hf", "1a", 0.5056, 0.023, 0.0205], ["Hf", "1a", 0.516, 0.001, 0.4946], ["Hf", "1a", 0.7457, 0.2118, 0.7497], ["Hf", "1a", 0.7517, 0.7498, 0.7471], ["Hf", "1a", 0.7626, 0.7446, 0.2379], ["Hf", "1a", 0.7681, 0.2488, 0.2587], ["Hf", "1a", 0.9961, 0.9957, 0.4951], ["O", "1a", 0.03, 0.2372, 0.3832], ["O", "1a", 0.0299, 0.7429, 0.1284], ["O", "1a", 0.0361, 0.1904, 0.6475], ["O", "1a", 0.0597, 0.7839, 0.6298], ["O", "1a", 0.2463, 0.4904, 0.8886], ["O", "1a", 0.259, 0.4827, 0.134], ["O", "1a", 0.2583, 0.965, 0.4117], ["O", "1a", 0.2661, 0.5382, 0.3762], ["O", "1a", 0.2682, 0.033, 0.1518], ["O", "1a", 0.2802, 0.9832, 0.8658], ["O", "1a", 0.2915, 0.4758, 0.6413], ["O", "1a", 0.4662, 0.7609, 0.1102], ["O", "1a", 0.4711, 0.162, 0.6562], ["O", "1a", 0.471, 0.7709, 0.6182], ["O", "1a", 0.4696, 0.2581, 0.4041], ["O", "1a", 0.5286, 0.2634, 0.1401], ["O", "1a", 0.5296, 0.2754, 0.8896], ["O", "1a", 0.5374, 0.7614, 0.3682], ["O", "1a", 0.5383, 0.6699, 0.8578], ["O", "1a", 0.7175, 0.9832, 0.8701], ["O", "1a", 0.728, 0.4824, 0.6455], ["O", "1a", 0.7385, 0.4873, 0.3597], ["O", "1a", 0.7408, 0.9871, 0.1368], ["O", "1a", 0.7506, 0.0402, 0.386], ["O", "1a", 0.7503, 0.5409, 0.0928], ["O", "1a", 0.7611, 0.9759, 0.6224], ["O", "1a", 0.9502, 0.2882, 0.8802], ["O", "1a", 0.9688, 0.6961, 0.8658], ["O", "1a", 0.9758, 0.7692, 0.3673], ["O", "1a", 0.9875, 0.2746, 0.1409]], "relaxed_in": "r²SCAN", "starting_structure": "a calculated one from the Open Quantum Materials Database"}, "values": {"sites": {"Ca1": {"Vzz_1e21_V_per_m2": 1.53, "asymmetry": 0.34, "isotope": "43Ca", "quadrupole_coupling_size_MHz": 1.51, "highest_NQR_line_MHz": 0.319}, "Ca2": {"Vzz_1e21_V_per_m2": 1.88, "asymmetry": 0.27, "isotope": "43Ca", "quadrupole_coupling_size_MHz": 1.86, "highest_NQR_line_MHz": 0.395}, "Hf1": {"Vzz_1e21_V_per_m2": 11.0, "asymmetry": 0.36, "isotope": "177Hf", "quadrupole_coupling_size_MHz": 893, "highest_NQR_line_MHz": 189}, "Hf2": {"Vzz_1e21_V_per_m2": -17.8, "asymmetry": 0.52, "isotope": "177Hf", "quadrupole_coupling_size_MHz": 1448, "highest_NQR_line_MHz": 302}, "Hf3": {"Vzz_1e21_V_per_m2": -11.3, "asymmetry": 0.9, "isotope": "177Hf", "quadrupole_coupling_size_MHz": 923, "highest_NQR_line_MHz": 181}, "Hf4": {"Vzz_1e21_V_per_m2": 9.25, "asymmetry": 0.21, "isotope": "177Hf", "quadrupole_coupling_size_MHz": 754, "highest_NQR_line_MHz": 161}, "Hf5": {"Vzz_1e21_V_per_m2": -16.9, "asymmetry": 0.46, "isotope": "177Hf", "quadrupole_coupling_size_MHz": 1379, "highest_NQR_line_MHz": 289}, "Hf6": {"Vzz_1e21_V_per_m2": 4.29, "asymmetry": 0.8, "isotope": "177Hf", "quadrupole_coupling_size_MHz": 349, "highest_NQR_line_MHz": 69.7}, "Hf7": {"Vzz_1e21_V_per_m2": 10.5, "asymmetry": 0.38, "isotope": "177Hf", "quadrupole_coupling_size_MHz": 858, "highest_NQR_line_MHz": 181}, "Hf8": {"Vzz_1e21_V_per_m2": 13.2, "asymmetry": 0.2, "isotope": "177Hf", "quadrupole_coupling_size_MHz": 1077, "highest_NQR_line_MHz": 230}, "Hf9": {"Vzz_1e21_V_per_m2": -2.93, "asymmetry": 0.98, "isotope": "177Hf", "quadrupole_coupling_size_MHz": 238, "highest_NQR_line_MHz": 45.8}, "Hf10": {"Vzz_1e21_V_per_m2": -18.1, "asymmetry": 0.57, "isotope": "177Hf", "quadrupole_coupling_size_MHz": 1474, "highest_NQR_line_MHz": 305}, "Hf11": {"Vzz_1e21_V_per_m2": 9.56, "asymmetry": 0.87, "isotope": "177Hf", "quadrupole_coupling_size_MHz": 779, "highest_NQR_line_MHz": 153}, "Hf12": {"Vzz_1e21_V_per_m2": -12.1, "asymmetry": 0.67, "isotope": "177Hf", "quadrupole_coupling_size_MHz": 987, "highest_NQR_line_MHz": 201}, "Hf13": {"Vzz_1e21_V_per_m2": -6.82, "asymmetry": 0.2, "isotope": "177Hf", "quadrupole_coupling_size_MHz": 556, "highest_NQR_line_MHz": 119}, "Hf14": {"Vzz_1e21_V_per_m2": 11.2, "asymmetry": 0.5, "isotope": "177Hf", "quadrupole_coupling_size_MHz": 915, "highest_NQR_line_MHz": 191}, "O1": {"Vzz_1e21_V_per_m2": -0.64, "asymmetry": 0.5, "Vzz_axis": "at 57° to its shortest bond (to Hf)", "isotope": "17O", "quadrupole_coupling_size_MHz": 0.398, "highest_NQR_line_MHz": 0.114}, "O2": {"Vzz_1e21_V_per_m2": 1.31, "asymmetry": 0.74, "Vzz_axis": "at 60° to its shortest bond (to Hf)", "isotope": "17O", "quadrupole_coupling_size_MHz": 0.812, "highest_NQR_line_MHz": 0.224}, "O3": {"Vzz_1e21_V_per_m2": 3.05, "asymmetry": 0.27, "Vzz_axis": "at 52° to its shortest bond (to Hf)", "isotope": "17O", "quadrupole_coupling_size_MHz": 1.89, "highest_NQR_line_MHz": 0.558}, "O4": {"Vzz_1e21_V_per_m2": -2.45, "asymmetry": 0.76, "Vzz_axis": "at 77° to its shortest bond (to Hf)", "isotope": "17O", "quadrupole_coupling_size_MHz": 1.52, "highest_NQR_line_MHz": 0.418}, "O5": {"Vzz_1e21_V_per_m2": -3.2, "asymmetry": 0.75, "Vzz_axis": "along a", "isotope": "17O", "quadrupole_coupling_size_MHz": 1.98, "highest_NQR_line_MHz": 0.546}, "O6": {"Vzz_1e21_V_per_m2": -0.49, "asymmetry": 0.5, "Vzz_axis": "at 42° to its shortest bond (to Hf)", "isotope": "17O", "quadrupole_coupling_size_MHz": 0.301, "highest_NQR_line_MHz": 0.086}, "O7": {"Vzz_1e21_V_per_m2": 2.54, "asymmetry": 0.57, "Vzz_axis": "at 68° to its shortest bond (to Hf)", "isotope": "17O", "quadrupole_coupling_size_MHz": 1.57, "highest_NQR_line_MHz": 0.446}, "O8": {"Vzz_1e21_V_per_m2": -1.55, "asymmetry": 0.48, "Vzz_axis": "at 83° to its shortest bond (to Hf)", "isotope": "17O", "quadrupole_coupling_size_MHz": 0.957, "highest_NQR_line_MHz": 0.276}, "O9": {"Vzz_1e21_V_per_m2": 2.28, "asymmetry": 0.47, "Vzz_axis": "at 80° to its shortest bond (to Hf)", "isotope": "17O", "quadrupole_coupling_size_MHz": 1.41, "highest_NQR_line_MHz": 0.407}, "O10": {"Vzz_1e21_V_per_m2": -2.81, "asymmetry": 0.18, "Vzz_axis": "at 88° to its shortest bond (to Hf)", "isotope": "17O", "quadrupole_coupling_size_MHz": 1.74, "highest_NQR_line_MHz": 0.518}, "O11": {"Vzz_1e21_V_per_m2": 1.75, "asymmetry": 0.57, "Vzz_axis": "at 62° to its shortest bond (to Hf)", "isotope": "17O", "quadrupole_coupling_size_MHz": 1.09, "highest_NQR_line_MHz": 0.309}, "O12": {"Vzz_1e21_V_per_m2": 1.59, "asymmetry": 0.31, "Vzz_axis": "at 80° to its shortest bond (to Hf)", "isotope": "17O", "quadrupole_coupling_size_MHz": 0.985, "highest_NQR_line_MHz": 0.29}, "O13": {"Vzz_1e21_V_per_m2": -3.45, "asymmetry": 0.74, "Vzz_axis": "at 84° to its shortest bond (to Hf)", "isotope": "17O", "quadrupole_coupling_size_MHz": 2.14, "highest_NQR_line_MHz": 0.59}, "O14": {"Vzz_1e21_V_per_m2": 2.06, "asymmetry": 0.19, "Vzz_axis": "at 40° to its shortest bond (to Hf)", "isotope": "17O", "quadrupole_coupling_size_MHz": 1.28, "highest_NQR_line_MHz": 0.38}, "O15": {"Vzz_1e21_V_per_m2": -1.81, "asymmetry": 0.82, "Vzz_axis": "at 75° to its shortest bond (to Hf)", "isotope": "17O", "quadrupole_coupling_size_MHz": 1.12, "highest_NQR_line_MHz": 0.305}, "O16": {"Vzz_1e21_V_per_m2": 1.64, "asymmetry": 0.48, "Vzz_axis": "at 55° to its shortest bond (to Hf)", "isotope": "17O", "quadrupole_coupling_size_MHz": 1.02, "highest_NQR_line_MHz": 0.293}, "O17": {"Vzz_1e21_V_per_m2": 3.28, "asymmetry": 0.21, "Vzz_axis": "at 86° to its shortest bond (to Hf)", "isotope": "17O", "quadrupole_coupling_size_MHz": 2.03, "highest_NQR_line_MHz": 0.603}, "O18": {"Vzz_1e21_V_per_m2": 1.98, "asymmetry": 0.62, "Vzz_axis": "at 70° to its shortest bond (to Hf)", "isotope": "17O", "quadrupole_coupling_size_MHz": 1.23, "highest_NQR_line_MHz": 0.346}, "O19": {"Vzz_1e21_V_per_m2": -2.68, "asymmetry": 0.45, "Vzz_axis": "at 84° to its shortest bond (to Hf)", "isotope": "17O", "quadrupole_coupling_size_MHz": 1.66, "highest_NQR_line_MHz": 0.481}, "O20": {"Vzz_1e21_V_per_m2": 1.65, "asymmetry": 0.92, "Vzz_axis": "towards a neighbouring Hf", "isotope": "17O", "quadrupole_coupling_size_MHz": 1.02, "highest_NQR_line_MHz": 0.274}, "O21": {"Vzz_1e21_V_per_m2": -2.95, "asymmetry": 0.48, "Vzz_axis": "at 72° to its shortest bond (to Hf)", "isotope": "17O", "quadrupole_coupling_size_MHz": 1.82, "highest_NQR_line_MHz": 0.525}, "O22": {"Vzz_1e21_V_per_m2": 2.05, "asymmetry": 0.51, "Vzz_axis": "at 65° to its shortest bond (to Hf)", "isotope": "17O", "quadrupole_coupling_size_MHz": 1.27, "highest_NQR_line_MHz": 0.363}, "O23": {"Vzz_1e21_V_per_m2": -1.51, "asymmetry": 0.36, "Vzz_axis": "at 71° to its shortest bond (to Hf)", "isotope": "17O", "quadrupole_coupling_size_MHz": 0.932, "highest_NQR_line_MHz": 0.273}, "O24": {"Vzz_1e21_V_per_m2": -1.0, "asymmetry": 0.18, "Vzz_axis": "at 73° to its shortest bond (to Hf)", "isotope": "17O", "quadrupole_coupling_size_MHz": 0.619, "highest_NQR_line_MHz": 0.184}, "O25": {"Vzz_1e21_V_per_m2": 2.51, "asymmetry": 0.62, "Vzz_axis": "at 70° to its shortest bond (to Hf)", "isotope": "17O", "quadrupole_coupling_size_MHz": 1.55, "highest_NQR_line_MHz": 0.438}, "O26": {"Vzz_1e21_V_per_m2": -3.19, "asymmetry": 0.77, "Vzz_axis": "at 83° to its shortest bond (to Hf)", "isotope": "17O", "quadrupole_coupling_size_MHz": 1.98, "highest_NQR_line_MHz": 0.543}, "O27": {"Vzz_1e21_V_per_m2": 3.06, "asymmetry": 0.93, "Vzz_axis": "at 57° to its shortest bond (to Hf)", "isotope": "17O", "quadrupole_coupling_size_MHz": 1.9, "highest_NQR_line_MHz": 0.507}, "O28": {"Vzz_1e21_V_per_m2": 2.12, "asymmetry": 0.48, "Vzz_axis": "at 61° to its shortest bond (to Hf)", "isotope": "17O", "quadrupole_coupling_size_MHz": 1.31, "highest_NQR_line_MHz": 0.378}, "O29": {"Vzz_1e21_V_per_m2": 1.45, "asymmetry": 0.67, "Vzz_axis": "at 78° to its shortest bond (to Hf)", "isotope": "17O", "quadrupole_coupling_size_MHz": 0.901, "highest_NQR_line_MHz": 0.251}, "O30": {"Vzz_1e21_V_per_m2": 0.53, "asymmetry": 0.34, "Vzz_axis": "towards a neighbouring Hf", "isotope": "17O", "quadrupole_coupling_size_MHz": 0.325, "highest_NQR_line_MHz": 0.096}}}, "ground_state": {"method": "r²SCAN", "program": "dft", "energy_above_hull_meV_per_atom": 58, "magnetic_order": "none"}, "notes_on_the_results": {"notes": ["By Löwdin's projections, O13's p orbital along the axis of Vzz holds 1.72 electrons, and the two across it 1.64 each on average; O17's p orbital along the axis of Vzz holds 1.65 electrons, and the two across it 1.69 each on average; O5's p orbital along the axis of Vzz holds 1.70 electrons, and the two across it 1.65 each on average. These counts move charge from anions to cations, so they compare only between sites with like neighbours, and to about 0.03 electron. In our tests an imbalance of under 0.2 electron followed the gradient poorly.", "Where the asymmetry is near 1, Vzz's sign and axis say little."]}, "run_times": {"this_property": ["r²SCAN single point with electric field gradients (46 atoms, 72 k-points): 74 s on 16 vCPUs (AMD EPYC).", "r²SCAN single point (46 atoms, 72 k-points): 2.2 min on 16 vCPUs (AMD EPYC).", "Together these used 55 vCPU-minutes."]}}